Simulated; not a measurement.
{"formula": "Sr2Cu4AuAs3", "space_group": "P-4m2", "property": "relaxed structure and formation energy", "method": {"name": "r²SCAN", "program": "dft", "known_error": "On compounds other than oxides and halides in our tests, it missed measured formation enthalpies by 0.06 eV per atom and volumes by 1.6% on average. Its competing phases and elements may have used any of our builds. Put on one zero, their energies agreed within 0.13 meV per atom in nine of ten, but about one magnetic run in fifty ended in another state."}, "notes": ["A learned potential took the relaxation's first steps, and DFT finished it. No distortion of lower symmetry was looked for, except any that an order of spins or orbitals brings, so the crystal may be unstable against one.", "The values with spin–orbit coupling rest on a further run, with no atom moved. All the others leave it out.", "The hull is built from a list of measured and predicted phases of these elements, in the same method. Most of those were relaxed by a learned potential and then loosely by DFT, which in a few left the potential's cell as it was.", "In our tests the cohesive energies of 22 transition metals missed by 0.4 eV per atom on average, and a compound carries its elements' errors in proportion.", "The states at the Fermi level are averaged over about 0.1 eV.", "A label such as Cu1 counts that element's sites, in the structure's order.", "The formation energy is relative to fcc Sr (ferromagnetic in r²SCAN, unlike the real metal; the moments lower that metal by about 8 meV per Sr atom), fcc Cu, fcc Au and black As (not its usual form).", "Our list of phases has no other structure of this formula, so none was compared."], "values": {"formation_energy_eV_per_atom": -0.572, "energy_above_hull_meV_per_atom": 51, "cohesive_energy_eV_per_atom": 3.69, "band_gap_eV": 0.0, "states_at_fermi_level_per_eV_per_atom": 0.26, "unenhanced_sommerfeld_coefficient_mJ_per_K2_per_mol_of_atoms": 0.61, "density_g_per_cm3": 7.51, "volume_Å3_per_atom": 18.81, "magnetic_order": "none", "formation_energy_with_spin_orbit_eV_per_atom": -0.571, "band_gap_with_spin_orbit_eV": 0.0, "states_at_fermi_level_with_spin_orbit_per_eV_per_atom": 0.26, "dimensions_of_bonding": 3, "is_polar": false, "nearest_neighbours_Å": {"Cu–As": 2.39, "Cu–Au": 2.54, "Sr–As": 3.26}, "neighbours": {"Sr": "6 As (4 at 3.26 and 2 at 3.37 Å), 8 Cu (4 at 3.28 and 4 at 3.29 Å) and 2 Au at 3.37 Å [SrAs₆ trigonal prism; 1 more As at 3.80 Å]", "Cu1 and Cu2": "4 As at 2.53 Å, 4 Cu at 3.05 Å and 4 Sr at 3.28 Å [CuAs₄ tetrahedron, angles 106 to 117°]", "Cu3": "3 As (1 at 2.39 and 2 at 2.54 Å) and 2 Au at 2.54 Å [CuAs₃, flat, with angles of 116 and 122°]", "Au": "4 Cu at 2.54 Å and 4 As at 3.05 Å", "As1": "4 Cu at 2.54 Å, 4 Au at 3.05 Å and 4 Sr at 3.37 Å", "As2": "5 Cu (1 at 2.39 and 4 at 2.53 Å) and 4 Sr at 3.26 Å"}, "lowest_mixture_of_other_formulas": [{"formula": "SrCu2As2", "space_group": "P4/nmm", "share_of_atoms": 0.5, "formation_energy_eV_per_atom": -0.609, "structure_is_by_analogy": true}, {"formula": "SrAuAs", "space_group": "P6_3/mmc", "share_of_atoms": 0.3, "formation_energy_eV_per_atom": -1.062, "structure_is_from": "the Materials Project"}, {"formula": "Cu", "share_of_atoms": 0.2}], "energy_above_that_mixture_meV_per_atom": 51}, "structure": {"cell": {"a": 4.312, "c": 10.117}, "sites": [["Sr", "2g", 0, 0.5, 0.2443], ["Cu", "1a", 0, 0, 0], ["Cu", "1b", 0.5, 0.5, 0], ["Cu", "2g", 0, 0.5, 0.6327], ["Au", "1c", 0.5, 0.5, 0.5], ["As", "1d", 0, 0, 0.5], ["As", "2g", 0, 0.5, 0.8692]], "relaxed_in": "r²SCAN", "before_relaxation": {"source": "a calculated one from the Alexandria database", "space_group": "P-4m2", "cell": {"a": 4.335, "c": 10.276}, "sites": [["Sr", "2g", 0, 0.5, 0.2442], ["Cu", "1a", 0, 0, 0], ["Cu", "1b", 0.5, 0.5, 0], ["Cu", "2g", 0, 0.5, 0.6354], ["Au", "1c", 0.5, 0.5, 0.5], ["As", "1d", 0, 0, 0.5], ["As", "2g", 0, 0.5, 0.87]]}}, "notes_on_the_results": {"notes": ["Through its 6 As, Sr shares faces with 2 Sr, edges with 2 Sr, 9 Cu and 2 Au, and corners with 8 Sr (Sr–As–Sr 126 to 139°), 10 Cu and 4 Au. Through their 4 As, Cu1 and Cu2 each share edges with 4 Sr and 4 Cu, and corners with 8 Sr and 8 Cu (Cu–As–Cu 117 to 122°). Through its 3 As, Cu3 shares edges with 5 Sr and 2 Au, and corners with 2 Sr, 10 Cu (Cu–As–Cu 106 to 122°) and 4 Au. Through its 4 As, Au shares edges with 4 Sr, 4 Cu and 4 Au, and corners with 8 Sr, 8 Cu and 4 Au (Au–As–Au 180°).", "No lower state came from starting with parallel spins."]}, "run_times": {"relaxation_and_ground_state": ["The learned potential PET-MAD, first guess at the structure, which DFT may not use (10 atoms): 14 s on 4 vCPUs (AMD EPYC).", "r²SCAN single point, 5 runs (10 atoms): from 14 s (192 k-points, light settings) to 30 s (486 k-points) on 4 vCPUs (AMD EPYC), summing to 1.8 min.", "r²SCAN relaxation (10 atoms, 196 k-points, 6 steps): 36 s on 4 vCPUs (AMD EPYC).", "r²SCAN single point with band energies (10 atoms, 256 k-points, bands at 126 k-points): 16 s on 16 vCPUs (AMD EPYC).", "r²SCAN single point with density of states (10 atoms, 147 k-points, 1,176-point k-mesh for the density of states): 46 s on 4 vCPUs (AMD EPYC).", "r²SCAN+SOC single point with density of states (10 atoms, 147 k-points, 1,176-point k-mesh for the density of states): 28 s on 16 vCPUs (AMD EPYC).", "Together these used 25 vCPU-minutes."]}}